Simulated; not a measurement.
{"formula": "HfAuZn2", "space_group": "F-43m", "property": "optical response and colour of a metal", "method": {"name": "r²SCAN", "program": "dft", "known_error": "In our tests on 21 metals, its reflectance near 633 nm missed the measured one by 4 percentage points in the median, but by 19 to 28 in copper, TiN and AuAl₂, and in an earlier test by 38 in VN."}, "notes": ["The spectrum is that of independent particles, without local fields or spin–orbit coupling. The free electrons' damping isn't calculated, but taken as 0.1 eV. The transitions between bands are smeared by 0.1 eV, and their lifetimes, which would smooth peaks and dips, are left out.", "A reflectance is a flat surface's at normal incidence, and the colour is that of its mirror reflection in daylight. They and ε are means over polarisations. The film is free-standing and has that mean ε, and the sunlight is AM1.5G. The sphere is far smaller than the wavelength, and a value for a range is a mean over photon energy. The dip is the lowest clear local minimum from 390 to 750 nm, and its place is only rough.", "r²SCAN puts the filled d bands of Au too high, so any transitions from them begin too low, in a true metal by some tenths of an eV.", "The lowest plasmon is taken as the first energy at which ε₁ rises through zero with an ε₂ under 2, or under 5 if that zero is sharp. The strongest peak of energy loss can lie far higher. Over 8 eV ε₁ often grazes zero, so the plasmon can be many eV wide, and another zero could have counted. Its energy hasn't been tested against measurement."], "structure": {"cell": {"a": 6.432}, "sites": [["Hf", "4a", 0, 0, 0], ["Au", "4c", 0.25, 0.25, 0.25], ["Zn", "4b", 0.5, 0.5, 0.5], ["Zn", "4d", 0.75, 0.75, 0.75]], "relaxed_in": "r²SCAN", "starting_structure": "a calculated one from the Open Quantum Materials Database"}, "values": {"unscreened_plasma_energy_of_free_electrons_eV": 5.57, "lowest_plasmon_eV": 13.71, "interband_onset_eV": 0.67, "reflectance_percent": {"450 nm": 42, "550 nm": 47, "633 nm": 56, "650 nm": 58}, "permittivity_at_633_nm": {"ε1": -3.6, "ε2": 17}, "dip_in_reflectance": {"wavelength_nm": 430, "reflectance_percent": 42}, "interband_ε2": {"0.5 eV": 0.11, "0.75 eV": 2.1, "1 eV": 17, "1.25 eV": 22, "1.5 eV": 28, "2 eV": 16, "3 eV": 15, "5 eV": 8.8}, "plasmonic_quality_−ε1/ε2_at_633_nm": 0.21, "colour_CIELAB": {"L*": 75, "a*": 5, "b*": 6, "C*": 8}, "sunlight_absorbed_by_an_opaque_piece_percent": 45, "daylight_through_a_10_nm_film_percent": 30, "absorption_of_a_small_sphere_in_water_um2_per_um3": {"400 to 700 nm": 15, "700 to 1350 nm": 5.0}, "mean_interband_ε2_from_800_to_2500_nm": 14}, "ground_state": {"method": "r²SCAN", "program": "dft", "energy_above_hull_meV_per_atom": 64, "magnetic_order": "none"}, "notes_on_the_results": {"notes": ["The mean ε₁ first rises through zero at 0.90 eV, but with an ε₂ of 13 that is too damped to count as a plasmon. The lowest zero that is sharp, or has little loss, is the plasmon at 13.71 eV.", "Up to 8 eV, the mean ε₂ of the transitions between bands has local peaks of 30 at 1.6 eV, 19 at 3.4 eV and 7.0 at 7.1 eV. It first reaches 1 at 0.67 eV. A clear window, in which it stays under 1 just above the plasmon, is looked for only where the plasmon lies under 5 eV.", "Between 0.5 and 5 eV, a small sphere of it in water absorbs with its most prominent peak at 0.85 eV, where its cross-section for each volume is 8.2 μm² per μm³ and ε is −5.5 + 11i. By 5 eV that cross-section has risen further, to 59. The sphere's plasmon needs ε₁ near −3.5 and a small ε₂."]}, "run_times": {"this_property": ["r²SCAN single point with independent-particle optics (4 atoms, 1,024 k-points, 61 bands, k·p interpolation between the k-points): 35 s on 4 vCPUs (Intel Xeon)."]}}